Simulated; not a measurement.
{"step": "Ir(acac)(CO)2* → Ir(acac)(CO)* + CO*", "covered_by": "H*, 10 in the cell, or 5.5 a nm²", "abbreviations": {"acac": "acetylacetonate, C5H7O2"}, "face": "Ir(211)", "about": "Part of a network of reactions for the thermal atomic layer deposition of Ir on itself. The slab was cut from the crystal at rev-vdW-DF2's lattice (a = 3.859 Å), and is 8.5 Å thick, with its lowest 50% of atoms held. It has (111) terraces three atoms wide, between (100) steps. In rev-vdW-DF2's tests of this slab with Cl, CO and an adatom, a finer k-mesh than the energies' moved an energy of adsorption by up to 0.008 eV (0.4%), a wider cell (where the site was the same) by 0.009 eV (0.5%), and more held layers by 0.02 eV (1.2%), where the percentages are of those energies' mean size.", "method": "Plane-wave PAW DFT in our DFT code. rev-vdW-DF2 made the structures and vibrations, from starts that learned potentials proposed, and r²SCAN+rVV10, optB88-vdW and RPBE are single points on those structures. optB88-vdW is close kin to rev-vdW-DF2, so their agreement shows little. RPBE has no dispersion, so it binds large fragments too weakly, to the slab and to each other. A star marks what is adsorbed. Energies are electronic, with no zero-point energy unless they say so. PET-MAD ran with D3 dispersion. The slab is Ir120, with its lowest 60 atoms held, in a cell of 1.82 nm² by 25 Å, with a dipole correction. Its k-mesh is 2×2 shifted for structures and 2×2 shifted for energies, which are extrapolated from a Gaussian smearing of 0.2 eV. Each energy had a search for lower electronic states. rev-vdW-DF2's also tested for a magnet, and the other methods have spin only where it found one. In a bond or a structure the slab's atoms are marked (s) and the layer's (l), and z is from the slab's highest atom under the layer alone. Atoms count as bonded within 1.22 times the sum of their covalent radii plus 0.1 Å, and hollows of different stacking aren't told apart. Wavenumbers are with the slab held still, so by the reduced mass the stretch of a bond to one of its atoms is too low, by up to about half where that atom is much the lighter. The layer is held still too, so the stretch of a heavy atom's bond to one of its light atoms can be several times too low. The layer's copies are spectators, and whatever the equation names is added to them. Every structure has that same count, which stay whole on the slab but are arranged anew, and its energy is taken against the layer alone, as its own search arranged it, which needn't be the lowest way. What is added can squeeze the spectators into the rest of a small cell, which can cost more than on a wide face at this coverage. Only a metal atom that is added, bare or in a complex, may bond to spectators, and not if one of its ligands is their like. Any other bond to one counts as another species, and so as another step. Whether such a layer would form, or last at a process's temperature, isn't tested here. Each reactant and product is at its lowest found, in a cell of its own with the whole layer. But Ir(acac)(CO)2* was sought by landing the free molecule, so a lower form may lie behind a barrier. A path may pass through such a form, and the values still count from the given one.", "the_layer_alone_in_rev-vdW-DF2": {"copies_by_their_bonds": {"H to 2 Ir": 10}}, "search": "The learned potential PET-MAD began 18 scans and 40 guesses with the bonds half made, tried tops in 64 further arrangements of the spectators, and refined the lowest. DFT tried 4 of its lowest paths, and a lower one may exist. Moves between sites, of the spectators too, are taken to be faster than the step.", "known_errors": ["Against 15 barriers of small molecules on Ru, Rh, Ir and NiAl, derived from measurements (three are those of functionals that match molecular beams, one of them RPBE), the mean absolute error was 0.41 eV (46% of the mean size) in rev-vdW-DF2, 0.50 (55%) in r²SCAN+rVV10, 0.35 (39%) in optB88-vdW and 0.16 (18%) in RPBE. On average rev-vdW-DF2 put the 7 from the gas 0.56 eV (77%) too low, the 5 splittings on the surface 0.29 eV (31%) too low and the 3 recombinations 0.28 eV (22%) too high. In rev-vdW-DF2, 29 differences between them of over 0.2 eV (0.87 on average) were 58% off, and 86% had the right sign. So rev-vdW-DF2 missed our pass mark (0.2 eV and 25%, with differences under 50% off and 85% right in sign). RPBE met it. Trends between faces are barely tested. No measured case had a halogen, a precursor or a large ligand, or was on Mo or a silicide.", "In all 26 whole reactions that were checked against tabulated enthalpies (of metal halides, carbonyls and RuO₄), all four methods put the way from the gaseous precursor to the film too far uphill, by a mean 1.6 to 1.9 eV a molecule (47% to 57% of the mean size). Their spread doesn't show this error, and how it's shared among the steps is unknown.", "That check is of clean faces. Among spectators only two values were checked, water's binding among O on Ru and CO's barrier to burning among O on Rh (with 0.44 of a layer, against the measured 0.5), and the mean absolute error was 0.18 eV (20% of the mean size) in rev-vdW-DF2, 0.33 (37%) in r²SCAN+rVV10, 0.18 (21%) in optB88-vdW and 0.27 (30%) in RPBE. These are too few for a pass.", "A lower arrangement may exist. A fragment that is no step's reactant has seldom had such a start.", "Of 161 random states and tops on covered faces, a search twice as long from another seed found one lower by over 0.1 eV for 29 (18%), by 1.12 eV at most, and only a higher one for 25. It found one for 1 of the 2 that had none.", "In 14 random cases with no spin in the narrower cells, VASP's r²SCAN+rVV10 gave the saddles' heights over their two ends within 0.008 eV of this program's on average (1.0% of their mean size), and 0.04 eV at worst."], "outcome": "The top is a saddle that was converged on DFT's forces, with a negative curvature along its mode. DFT relaxations from its two sides gave the structures before and after it. Those could stop at 0.05 eV/Å, so either may be a shelf and no true minimum.", "top_above_the_reactants_eV": {"covered": {"rev-vdW-DF2": 0.0, "r²SCAN+rVV10": 0.0, "optB88-vdW": 0.0, "RPBE": -0.01, "range": "0.01 eV, of values near zero (0.00 eV without RPBE)"}, "clean": {"rev-vdW-DF2": 0.02, "r²SCAN+rVV10": 0.0, "optB88-vdW": 0.01, "RPBE": -0.01}}, "top_above_the_free_molecule_eV": {"covered": {"rev-vdW-DF2": -2.86, "r²SCAN+rVV10": -3.56, "optB88-vdW": -2.72, "RPBE": -0.41, "range": "3.15 eV, 132% of their mean size (0.84 eV without RPBE)", "signs": "agree"}, "clean": {"rev-vdW-DF2": -4.34, "r²SCAN+rVV10": -5.09, "optB88-vdW": -4.24, "RPBE": -1.99}}, "rise_of_the_top_from_the_clean_face_eV": {"rev-vdW-DF2": 1.48, "r²SCAN+rVV10": 1.53, "optB88-vdW": 1.52, "RPBE": 1.58, "range": "0.10 eV, 7% of their mean size (0.05 eV without RPBE)", "signs": "agree"}, "entrance": "PET-MAD pressed the molecule through the layer onto the slab and lifted it off in several ways, and DFT relaxed only the highest point of the lowest one or two, with the height of its centre held and springs that keep its bonds from stretching far, which can raise it. A point whose layer then moved by over 0.8 Å is passed over, so the easiest way in may be lower. It lay 2.9 Å from the slab, and at -0.70 eV against the free molecule in rev-vdW-DF2. So no clear barrier over the gas was seen, but the potential may hide one further in.", "rates": {"about": "By transition-state theory, at kT/h over the highest in free energy of the top and the two sides, with no tunnelling, diffusion or count of equivalent paths. Where two fragments meet, a constant is per site, and is to be multiplied by both coverages. The adsorbate's atoms vibrate harmonically on a rigid slab, with imaginary modes and those under 50 cm⁻¹ raised to that, which understates the entropy of what is loosely bound. They leave out the layer's own vibrations and the entropy of its arrangements. The products apart have no energy here, so no rise to them is counted.", "°C": [200, 300, 400], "forward": {"rev-vdW-DF2_zero_point_change_to_the_top_eV": -0.01, "rev-vdW-DF2_prefactor_over_the_top_at_300_°C_per_s": "3.6e+12", "log10_rate_constant_per_s": {"rev-vdW-DF2": [12.6, 12.6, 12.6], "r²SCAN+rVV10": [12.6, 12.6, 12.6], "optB88-vdW": [12.7, 12.7, 12.7], "RPBE": [12.8, 12.8, 12.7], "range": [0.2, 0.2, 0.1], "range_without_RPBE": [0.1, 0.1, 0.1]}}, "from_the_gas": {"about": "Of an ideal gas that is trapped at every collision, and then either leaves or takes this step, on 15 sites a nm². It assumes a free way to where the path begins, which may be a ready hole in the layer, so the real chance may be orders of magnitude lower.", "collisions_per_site_and_s_at_10_Pa": [4300.0, 3900.0, 3600.0], "log10_chance_per_collision_if_the_way_in_is_free": {"rev-vdW-DF2": [0.0, 0.0, 0.0], "r²SCAN+rVV10": [0.0, 0.0, 0.0], "optB88-vdW": [0.0, 0.0, 0.0], "RPBE": [-1.4, -2.1, -2.5], "range": [1.4, 2.1, 2.5], "range_without_RPBE": [0.0, 0.0, 0.0]}}}, "in_rev-vdW-DF2": {"apart": {"Ir(acac)(CO)2*": "Ir to 5 Ir; O to 1 Ir; C to 1 Ir (×2)"}, "along_the_path": {"before": {"eV_against_the_top_on_the_structures_mesh": 0.0, "parting_Ir1–C16_Å": 2.13, "bonded": "Ir to 5 Ir; O to 1 Ir; C to 1 Ir (×2)"}, "top": {"eV_against_the_top_on_the_structures_mesh": 0.0, "parting_Ir1–C16_Å": 2.23, "bonded": "Ir to 5 Ir; O to 1 Ir; C to 1 Ir (×2)"}, "after": {"eV_against_the_top_on_the_structures_mesh": -0.52, "parting_Ir1–C16_Å": 3.39, "bonded": "Ir to 5 Ir; O to 1 Ir; C to 1 Ir (×2)"}}, "at_the_top": {"bonds_to_the_slab_Å": {"Ir1–Ir(s)": [2.62, 2.74, 2.75, 2.76, 2.83], "O7–Ir(s)": [2.16], "C8–Ir(s)": [2.18], "C16–Ir(s)": [1.94]}, "own_bonds_Å": {"C2–C6": 1.49, "C6–O7": 1.26, "C6–C8": 1.46, "C8–C10": 1.48, "C10–C11": 1.5, "Ir1–O15": 2.13, "C10–O15": 1.26, "Ir1–C16": 2.23, "C16–O17": 1.18, "Ir1–C18": 1.87, "C18–O19": 1.16}, "bader_charge_e": -0.18, "bader_charges_e": {"Ir1": 0.45, "C2": 0.01, "C6": 0.81, "O7": -1.07, "C8": -0.14, "C10": 0.83, "C11": 0.01, "O15": -1.05, "C16": 0.82, "O17": -1.09, "C18": 0.97, "O19": -1.09}, "work_function_eV": {"the_layer_alone": 5.71, "with_it": 5.0}, "wavenumbers_cm-1": "75i 31 56 64 67 80 88 97 99 111 118 128 132 178 228 237 253 266 294 395 408 425 447 465 479 493 508 588 593 630 784 872 932 968 980 995 1016 1171 1218 1323 1335 1356 1394 1398 1411 1415 1492 1522 1811 1983 2937 2949 2992 3004 3011 3057 3064", "to_the_nearest_spectators_Å": ["O7–H(l) 2.53", "C10–H(l) 2.96", "C16–H(l) 3.27"], "structure_Å": "Ir1 0.00 0.00 0.88; C2 -4.92 1.45 3.17; H3 -5.85 2.02 3.07; H4 -5.06 0.42 2.79; H5 -4.64 1.36 4.23; C6 -3.81 2.10 2.41; O7 -3.98 3.27 1.97; C8 -2.55 1.40 2.19; H9 -2.55 0.39 2.64; C10 -1.29 2.09 2.57; C11 -1.27 3.37 3.35; H12 -1.85 3.25 4.28; H13 -0.24 3.64 3.58; H14 -1.75 4.18 2.78; O15 -0.18 1.55 2.33; C16 -1.34 -1.49 1.86; O17 -1.40 -1.78 3.01; C18 1.34 -0.79 1.92; O19 2.08 -1.26 2.68; Ir(s) 0.29 -1.18 -1.44; Ir(s) -0.26 1.51 -1.41; Ir(s) 2.16 0.60 -0.72; Ir(s) -2.49 1.05 0.03; Ir(s) -1.99 -1.68 0.05; Ir(s) -3.10 3.74 0.05; H(l) -2.84 5.31 1.01; H(l) -1.29 3.94 0.26; H(l) 0.26 -3.85 0.26"}}, "doubts": ["Some of these results are doubtful; see the notes after them."], "notes_on_the_results": {"doubts": ["In rev-vdW-DF2 4 of 6 starts of Ir(acac)(CO)2* didn't stay as they were. The lowest of those became Ir(acac)(CO)* + CO*, 0.54 eV below the given state, which may be short-lived."]}, "run_times": ["a search for a fragment's layers with the learned potential PET-MAD (163 atoms): 3,599 s on 16 vCPUs (AMD EPYC).", "anneals by molecular dynamics, and relaxations with a learned potential, and not DFT (130 atoms): 64 s on one shared H100.", "relaxations with a learned potential, and not DFT (130 atoms): 1 s on one shared H100.", "rev-vdW-DF2 relaxation of a slab in our DFT code, 4 runs (130 atoms): 131 to 173 s each on 16 vCPUs (AMD EPYC).", "rev-vdW-DF2 single point on a slab in our DFT code, with a search for lower electronic states, 4 runs (130 to 149 atoms): 121 to 450 s each on 16 vCPUs (AMD EPYC).", "a search for a fragment's poses with the learned potential PET-MAD (139 atoms): 2,344 s on 16 vCPUs (Intel Xeon).", "a search for a step's saddles with the learned potential PET-MAD, 2 runs (139 to 149 atoms): 1,364 to 1,940 s each on 16 vCPUs (AMD EPYC, Intel Xeon).", "a search for a fragment's poses among spectators with the learned potential PET-MAD (149 atoms): 1,600 s on 16 vCPUs (AMD EPYC).", "rev-vdW-DF2 search for a saddle and its ends in our DFT code, with the learned potential PET-MAD choosing the steps (149 atoms): 6,202 s on 16 vCPUs (Intel Xeon).", "r²SCAN+rVV10 single point on a slab in our DFT code, with a search for lower electronic states, 2 runs (130 to 149 atoms): 400 to 549 s each on 16 vCPUs (AMD EPYC, Intel Xeon).", "optB88-vdW single point on a slab in our DFT code, with a search for lower electronic states, 2 runs (130 to 149 atoms): 138 to 171 s each on 16 vCPUs (AMD EPYC, Intel Xeon).", "RPBE single point on a slab in our DFT code, with a search for lower electronic states, 2 runs (130 to 149 atoms): 70 to 92 s each on 16 vCPUs (AMD EPYC).", "rev-vdW-DF2 force constants of an adsorbate by finite differences in our DFT code, 4 runs (149 atoms): 1,022 to 1,723 s each on 16 vCPUs (AMD EPYC, Intel Xeon)."]}